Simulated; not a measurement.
{"formula": "MgHgBr4", "space_group": "R-3m", "property": "electric field gradients and quadrupole couplings", "method": {"name": "r²SCAN+rVV10", "program": "dft", "known_error": "These runs use's own PAW data, which differ from the ground state's."}, "notes": ["The gradients are for atoms at rest. Vzz is the tensor's principal value of largest size. A coupling is the size of eQVzz/h, for the isotope's tabulated quadrupole moment Q (Stone, IAEA, INDC(NDS)-0833, 2021). A site's number counts its element's sites in the structure's order.", "Spin–orbit coupling is left out, which can move the gradients at and beside Hg. In our tests it moved some heavy elements' by next to nothing, and Bi's in Bi₂Se₃ by over half.", "We haven't compared a gradient at Hg with measurement, so the known error doesn't cover it.", "The remaining notes are on the crystal's structure and ground state.", "The gap of a halide in r²SCAN+rVV10 is typically 25 to 35% too narrow, by our tests.", "With spin–orbit coupling a gap in r²SCAN+rVV10 is usually too narrow, so it needn't be nearer the real one than the gap without."], "values": {"sites": {"Mg": {"Vzz_1e21_V_per_m2": 0.29, "asymmetry": 0.0, "isotope": "25Mg", "quadrupole_coupling_size_MHz": 1.39, "highest_NQR_line_MHz": 0.416}, "Hg": {"Vzz_1e21_V_per_m2": -1.77, "asymmetry": 0.0, "Vzz_axis": "along c", "isotope": "201Hg", "quadrupole_coupling_size_MHz": 16.6, "highest_NQR_line_MHz": 8.28}, "Br1": {"Vzz_1e21_V_per_m2": -0.24, "asymmetry": 0.0, "isotope": "79Br", "quadrupole_coupling_size_MHz": 1.79, "highest_NQR_line_MHz": 0.894}, "Br2": {"Vzz_1e21_V_per_m2": -5.75, "asymmetry": 0.0, "isotope": "79Br", "quadrupole_coupling_size_MHz": 42.9, "highest_NQR_line_MHz": 21.5}}}, "structure": {"cell": {"a": 3.924, "c": 37.882}, "sites": [["Mg", "3a", 0, 0, 0], ["Hg", "3b", 0, 0, 0.5], ["Br", "6c", 0, 0, 0.123], ["Br", "6c", 0, 0, 0.2947]], "relaxed_in": "r²SCAN+rVV10", "starting_structure": "a calculated one, made by putting other elements into a structure from the Materials Project or the Crystallography Open Database and relaxing it with the learned potential PET-OMat"}, "ground_state": {"method": "r²SCAN+rVV10", "program": "dft", "energy_above_hull_meV_per_atom": 18, "magnetic_order": "none"}, "run_times": {"this_property": ["r²SCAN+rVV10 single point with electric field gradients (6 atoms, 256 k-points): 8 s on 4 vCPUs (Intel Xeon)."]}}